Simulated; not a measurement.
{"formula": "LiMn4O8", "space_group": "P2_12_12_1", "property": "Bader charges", "method": {"name": "r²SCAN+U (U = 1.7 eV on Mn), with Bader's analysis of the density", "program": "our DFT code", "known_error": "In our tests on over 100 crystals, our DFT code's and VASP's mean charges of an element differed by 0.01 e in the median, and by about 0.3 e at most, in perchlorates, where our DFT code's match a calculation with all the electrons."}, "notes": ["Sites are numbered by element in the order of the structure's list, and are given only where an element's atoms differ by 0.05 e or more.", "A Bader charge is not an oxidation state: in a salt it's usually smaller, and in an alloy it also counts how the atoms share the space.", "Our own script averages the atoms' charges, and gives any maximum of the density on a bond between two like atoms of a non-metal or metalloid to those atoms.", "The remaining notes are on the crystal's structure and ground state.", "In our tests on oxides, the gap in r²SCAN with a U missed measured ones by 0.5 eV on average, and was about as often too wide as too narrow.", "r²SCAN+U can choose the wrong magnetic order, or give one to a crystal that really has none.", "With a U, an order of the d orbitals can distort a crystal far more than it really does."], "values": {"mean_charges_e": {"Li": 0.91, "Mn": 1.94, "O": -1.09}, "charges_of_unlike_sites_e": {"Mn1": 1.83, "Mn2": 1.99, "Mn3": 1.98, "Mn4": 1.98, "O1": -1.02, "O2": -1.03, "O3": -1.0, "O4": -1.04, "O5": -1.16, "O6": -1.15, "O7": -1.13, "O8": -1.15}, "mean_basin_volumes_Å3": {"Li": 3.1, "Mn": 7.0, "O": 13.2}}, "structure": {"cell": {"a": 8.079, "b": 8.092, "c": 8.36}, "sites": [["Li", "4a", 0.0052, 0.0047, 0.4991], ["Mn", "4a", 0.1205, 0.8719, 0.8741], ["Mn", "4a", 0.1216, 0.1263, 0.1249], ["Mn", "4a", 0.1251, 0.3825, 0.3658], ["Mn", "4a", 0.127, 0.6243, 0.614], ["O", "4a", 0.1043, 0.8994, 0.1342], ["O", "4a", 0.1051, 0.111, 0.8994], ["O", "4a", 0.1155, 0.616, 0.3865], ["O", "4a", 0.1162, 0.3894, 0.5931], ["O", "4a", 0.1346, 0.631, 0.8466], ["O", "4a", 0.1359, 0.1473, 0.3553], ["O", "4a", 0.1371, 0.3676, 0.1348], ["O", "4a", 0.1456, 0.8572, 0.6197]], "relaxed_in": "r²SCAN+U (U = 1.7 eV on Mn)", "starting_structure": "a measured one from the Crystallography Open Database"}, "ground_state": {"method": "r²SCAN+U", "program": "our DFT code", "energy_above_hull_meV_per_atom": 34, "magnetic_order": "antiferromagnetic"}, "notes_on_the_results": {"notes": ["The remaining notes are on the crystal's structure and ground state.", "The crystal's relaxation began in space group P2_13 with 52 atoms in the primitive cell, and didn't keep that symmetry."]}, "run_times": {"this_property": ["Our DFT code, r²SCAN+U single point with Bader charges (52 atoms, 96 k-points, spin-polarised): 4.8 min on 16 vCPUs (AMD EPYC)."]}}